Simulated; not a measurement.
{"formula": "CuCrF5", "space_group": "C2/c", "property": "band gap", "method": {"name": "HSE06, without phonons or spin–orbit coupling", "program": "dft", "known_error": "In our tests on 44 magnetic insulators of 3d metals, HSE06 missed the measured gap, mostly an edge of absorption, by 0.7 eV on average, and was usually too wide."}, "notes": ["Whether the gap is direct is judged in the zone of the magnetic cell, which is twice as large as the crystal's primitive cell and folds its bands.", "Excitations within a partly filled d shell can absorb light far below this gap.", "The remaining notes are on the crystal's structure and ground state.", "r²SCAN+U can choose the wrong magnetic order, or give one to a crystal that really has none."], "values": {"band_gap_eV": 3.77, "gap_type": "direct", "least_direct_gap_eV": 3.77, "sizes_of_the_largest_moments_within_atomic_spheres_μB": {"Cr": 2.42, "Cu": 0.83}}, "structure": {"cell": {"a": 8.289, "b": 6.191, "c": 7.346, "beta": 116.18}, "sites": [["Cu", "4e", 0, 0.4733, 0.25], ["Cr", "4a", 0, 0, 0], ["F", "4e", 0, 0.0939, 0.25], ["F", "8f", 0.0253, 0.2983, 0.9654], ["F", "8f", 0.253, 0.0445, 0.6377]], "relaxed_in": "r²SCAN+U (U = 1 eV on Cr)", "starting_structure": "a calculated one from the Open Quantum Materials Database"}, "ground_state": {"method": "r²SCAN+U", "program": "dft", "energy_above_hull_meV_per_atom": 58, "band_gap_eV": 0.87, "magnetic_order": "antiferromagnetic"}, "run_times": {"this_property": ["HSE06 single point with band energies (28 atoms, 24 k-points, bands at 4 k-points, spin-polarised): 75 s on 16 vCPUs (AMD EPYC)."]}}